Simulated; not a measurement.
{"formula": "IrCu4Zn3", "space_group": "Immm", "property": "Bader charges", "method": {"name": "r²SCAN, with Bader's analysis of the density", "program": "our DFT code", "known_error": "In our tests on over 100 crystals, our DFT code's and VASP's mean charges of an element differed by 0.01 e in the median, and by about 0.3 e at most, in perchlorates, where our DFT code's match a calculation with all the electrons."}, "notes": ["Sites are numbered by element in the order of the structure's list, and are given only where an element's atoms differ by 0.05 e or more.", "A Bader charge is not an oxidation state: in a salt it's usually smaller, and in an alloy it also counts how the atoms share the space.", "Our own script averages the atoms' charges, and gives any maximum of the density on a bond between two like atoms of a non-metal or metalloid to those atoms.", "Electrons between the atoms, as in an electride, count as an atom's unless the density has a maximum there.", "The values leave out spin–orbit coupling."], "values": {"mean_charges_e": {"Ir": -0.9, "Cu": -0.04, "Zn": 0.36}, "charges_of_unlike_sites_e": {"Cu1": -0.07, "Cu2": -0.01, "Zn1": 0.43, "Zn2": 0.32}, "mean_basin_volumes_Å3": {"Ir": 18.7, "Cu": 12.0, "Zn": 11.1}}, "structure": {"cell": {"a": 3.524, "b": 3.761, "c": 15.101}, "sites": [["Ir", "2a", 0, 0, 0], ["Cu", "4i", 0, 0, 0.2468], ["Cu", "4j", 0.5, 0, 0.3711], ["Zn", "2c", 0.5, 0.5, 0], ["Zn", "4j", 0.5, 0, 0.13]], "relaxed_in": "r²SCAN", "starting_structure": "a calculated one from the Alexandria database"}, "ground_state": {"method": "r²SCAN", "program": "our DFT code", "energy_above_hull_meV_per_atom": 14, "magnetic_order": "none"}, "run_times": {"this_property": ["Our DFT code, r²SCAN single point with Bader charges (8 atoms, 1,125 k-points): 44 s on 4 vCPUs (AMD EPYC)."]}}